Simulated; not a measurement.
{"material": "amorphous Si₆₃Ge₃₇ oxide", "family": "silicate glasses and oxynitrides", "design": {"base": "Si", "second": "Ge", "second_percent": 37, "third": null, "third_percent": 0, "fourth": null, "fourth_percent": 0, "nitrogen": 0}, "nominal_atomic_percent": {"Ge": 12.33, "O": 66.67, "Si": 21.0}, "method": "One cell of this glass, which learned potentials quenched from the melt and DFT then relaxed. One cell's values scatter about the glass's. Springs kept the hot anions from pairing. So fast a quench leaves more disorder than a real glass has, and the composition may really crystallise or unmix. VASP then calculated the cells in r²SCAN+rVV10 at one k-point, without spin. A cell counts as relaxed if no force is over 0.15 eV/Å. A learned potential proposes how the ions follow a strain or a field, and directions in which it slides are pinned. That can leave one cell's modulus a fifth too high. The moduli are Voigt's averages, an upper bound. Neighbours are counted within 1.32 times the cation's usual distance to its three nearest anions, and their means are over the cations. The mean bond length averages each kind of bond's median. The formation energy is from the elements' crystals and molecules, whose runs had their own cutoff and k-meshes, with no correction. The electrons' responses are plain r²SCAN's. The spectrum is of independent electrons on a finer mesh, with the empty bands raised by HSE06's shift. Tauc's line is fitted where α is 30,000 to 200,000 per cm, and no gap is given where it ends well below the cells' lowest transitions. The index is at 633 nm, from ε∞ in a finite field, with that spectrum's dispersion.", "check_against_measurements": {"summary": "Against measurements on dense films and bulk glasses of oxides and oxynitrides, this method's mean error, and its root-mean-square error in a change, were: density 1% low and 5% (45 cases); Young's modulus 18% low and 21% (29 cases); index 1% high and 3% (34 cases); dielectric constant κ 3% low and 37% (76 cases); Tauc gap 13% low and 23% (31 cases, and 1 with no value). Over amorphous materials of all sorts, they were 1% high and 2% for 50 bond lengths, and 1% high and 13% for 53 coordination numbers. No formation energy or thermal conductivity was compared.", "properties": {"density": {"bar": "met", "least_change_taken_as_resolved": "12%"}, "Young's modulus": {"bar": "missed, with an error in a change of 21% (23% among films), against a bar of 11% and 64% for predicting no change", "least_change_taken_as_resolved": "26%"}, "refractive index": {"bar": "missed, with an error in a change of 4.1% among films, against a bar of 3.5% and 19% for predicting no change", "least_change_taken_as_resolved": "7%"}, "dielectric constant κ": {"bar": "missed, with an error in a change of 37% (45% among films), against a bar of 15% and 90% for predicting no change", "least_change_taken_as_resolved": "57%"}, "Tauc gap": {"bar": "missed, with an error in a change of 23%, against a bar of 9% and 39% for predicting no change", "least_change_taken_as_resolved": "26%"}, "mean bond length": {"bar": "missed, with an error in a change of 2.7% among films, against a bar of 2% and 22% for predicting no change", "least_change_taken_as_resolved": "4%"}, "mean coordination number": {"bar": "missed, with an error in a change of 13% (15% among films), against a bar of 10% and 69% for predicting no change", "least_change_taken_as_resolved": "17%"}}}, "atoms_in_the_cell": {"Ge": 13, "O": 68, "Si": 21}, "density_g_per_cm3": 2.874, "youngs_modulus_gpa": 65.488, "mean_coordination": 4.029, "mean_bond_length_angstrom": 1.669, "formation_energy_ev_per_atom": -2.49, "static_dielectric_constant": 4.552, "refractive_index": 1.54, "tauc_gap_ev": 5.027, "bulk_modulus_gpa": 35.833, "shear_modulus_gpa": 27.392, "electronic_dielectric_constant": 2.341, "hse06_gap_between_levels_at_gamma_ev": 5.1, "failures": [], "structure_from_the_learned_potential": {"cubic_cell_side_angstrom": 11.55, "positions_angstrom": {"Ge": [[0.896, 9.256, 3.434], [7.517, 1.435, 3.645], [10.242, 4.094, 7.736], [2.645, 1.696, 11.405], [9.321, 8.834, 4.695], [7.956, 5.832, 1.671], [6.906, 3.078, 1.814], [1.436, 4.794, 0.281], [10.0, 0.701, 0.334], [4.842, 6.441, 5.71], [11.525, 0.693, 3.033], [4.515, 3.982, 11.066], [5.16, 9.602, 1.393]], "O": [[1.335, 10.974, 2.669], [7.735, 1.482, 1.874], [5.275, 6.073, 7.337], [6.316, 2.747, 3.48], [0.211, 10.654, 6.942], [3.051, 1.149, 1.524], [7.29, 6.033, 9.049], [3.872, 10.292, 2.323], [8.884, 10.172, 5.731], [1.932, 8.677, 7.361], [3.285, 0.489, 4.154], [9.257, 7.177, 10.495], [10.95, 8.273, 7.75], [8.585, 11.541, 11.157], [10.733, 9.131, 3.678], [6.432, 10.431, 6.82], [1.76, 9.431, 0.087], [10.153, 0.346, 2.074], [1.533, 6.647, 0.062], [10.368, 3.128, 9.16], [9.562, 7.42, 5.674], [9.414, 6.786, 1.605], [11.339, 0.075, 4.617], [5.623, 8.286, 2.418], [0.688, 2.226, 2.87], [8.291, 4.149, 1.877], [6.533, 10.64, 1.096], [6.955, 0.004, 4.467], [3.973, 2.531, 5.632], [1.718, 1.148, 6.136], [10.065, 2.408, 0.098], [4.571, 9.197, 11.355], [1.426, 8.1, 2.291], [0.388, 6.384, 6.133], [5.861, 3.703, 0.619], [9.932, 5.824, 7.797], [2.492, 4.648, 5.997], [0.288, 3.945, 7.075], [2.286, 0.223, 10.527], [5.984, 7.555, 5.014], [2.781, 3.65, 3.575], [11.384, 4.783, 11.015], [7.96, 8.642, 3.637], [5.004, 4.905, 9.674], [0.724, 9.93, 9.345], [3.232, 7.121, 5.538], [4.131, 0.276, 6.785], [4.072, 2.34, 10.618], [8.844, 4.543, 10.622], [0.386, 4.31, 4.468], [7.156, 6.206, 0.143], [4.167, 9.35, 6.251], [8.993, 1.921, 4.499], [8.607, 9.112, 0.619], [7.011, 6.213, 3.063], [3.244, 4.821, 0.316], [4.795, 4.945, 4.823], [0.947, 4.734, 1.975], [11.085, 8.395, 0.451], [10.65, 1.485, 6.608], [1.892, 9.318, 4.834], [8.065, 0.905, 6.709], [6.895, 9.675, 10.213], [8.98, 3.433, 6.718], [5.261, 7.618, 9.437], [11.409, 11.402, 11.322], [4.719, 10.093, 8.777], [1.425, 2.902, 11.46]], "Si": [[3.542, 3.939, 4.977], [2.981, 0.022, 2.645], [9.168, 1.943, 6.129], [5.371, 9.143, 9.935], [0.566, 9.383, 7.866], [9.596, 7.858, 0.383], [0.249, 0.473, 6.124], [4.861, 10.445, 7.203], [10.59, 6.975, 6.857], [1.148, 10.631, 10.726], [1.103, 8.044, 0.663], [0.903, 4.854, 5.907], [8.157, 5.984, 10.399], [2.778, 8.59, 5.992], [7.575, 11.114, 5.934], [5.676, 6.152, 8.891], [1.203, 3.748, 3.183], [3.283, 1.084, 5.676], [10.242, 3.702, 10.676], [7.67, 10.253, 11.529], [6.633, 7.708, 3.542]]}}, "structure_relaxed_by_dft": {"cubic_cell_side_angstrom": 11.485, "positions_angstrom": {"Ge": [[0.904, 9.18, 3.421], [7.491, 1.385, 3.586], [10.18, 4.079, 7.695], [2.628, 1.676, 11.304], [9.264, 8.782, 4.65], [7.961, 5.797, 1.687], [6.897, 3.058, 1.791], [1.419, 4.761, 0.27], [9.923, 0.692, 0.365], [4.809, 6.402, 5.652], [11.42, 0.658, 3.037], [4.499, 3.959, 11.024], [5.122, 9.52, 1.385]], "O": [[1.31, 10.891, 2.657], [7.705, 1.446, 1.808], [5.244, 5.947, 7.258], [6.279, 2.698, 3.443], [0.287, 10.678, 6.999], [3.01, 1.136, 1.494], [7.237, 6.026, 9.008], [3.84, 10.215, 2.32], [8.865, 10.115, 5.712], [1.908, 8.622, 7.387], [3.252, 0.484, 4.125], [9.242, 7.144, 10.442], [10.829, 8.289, 7.633], [8.554, 11.447, 11.057], [10.672, 9.078, 3.632], [6.407, 10.364, 6.795], [1.809, 9.392, 0.125], [10.03, 0.291, 2.103], [1.566, 6.604, 0.035], [10.245, 3.088, 9.107], [9.469, 7.342, 5.605], [9.431, 6.734, 1.614], [11.288, 0.052, 4.632], [5.57, 8.194, 2.399], [0.628, 2.193, 2.811], [8.296, 4.11, 1.888], [6.491, 10.572, 1.093], [6.926, 11.444, 4.42], [4.009, 2.541, 5.552], [1.718, 1.232, 6.083], [9.991, 2.4, 0.128], [4.533, 9.099, 11.289], [1.471, 8.009, 2.303], [0.378, 6.364, 6.087], [5.89, 3.729, 0.586], [9.873, 5.811, 7.778], [2.493, 4.623, 5.926], [0.312, 3.944, 7.081], [2.283, 0.208, 10.41], [5.957, 7.538, 5.004], [2.728, 3.601, 3.513], [11.308, 4.768, 10.918], [7.899, 8.636, 3.591], [4.935, 4.906, 9.631], [0.619, 9.813, 9.382], [3.196, 7.084, 5.518], [4.117, 0.302, 6.742], [4.092, 2.308, 10.563], [8.761, 4.521, 10.585], [0.353, 4.255, 4.459], [7.134, 6.229, 0.178], [4.132, 9.302, 6.257], [8.968, 1.899, 4.43], [8.582, 9.057, 0.645], [7.021, 6.169, 3.088], [3.232, 4.74, 0.401], [4.759, 4.954, 4.684], [0.878, 4.709, 1.949], [11.074, 8.371, 0.467], [10.59, 1.522, 6.575], [1.841, 9.272, 4.861], [8.006, 0.93, 6.644], [6.864, 9.564, 10.164], [8.928, 3.463, 6.63], [5.191, 7.596, 9.286], [11.404, 11.388, 11.369], [4.689, 10.1, 8.76], [1.406, 2.887, 11.343]], "Si": [[3.531, 3.926, 4.882], [2.947, 0.014, 2.62], [9.114, 1.962, 6.064], [5.327, 9.088, 9.867], [0.539, 9.348, 7.865], [9.589, 7.819, 0.4], [0.27, 0.517, 6.119], [4.838, 10.411, 7.18], [10.504, 6.945, 6.8], [1.146, 10.567, 10.702], [1.153, 7.992, 0.671], [0.901, 4.831, 5.876], [8.111, 5.977, 10.354], [2.742, 8.542, 6.007], [7.545, 11.045, 5.9], [5.626, 6.113, 8.811], [1.143, 3.709, 3.149], [3.28, 1.114, 5.63], [10.16, 3.68, 10.624], [7.632, 10.174, 11.468], [6.599, 7.665, 3.526]]}}, "run_times": ["melt and quench on the learned potential PET-MAD-S 1.6 (with VASP's single points, to correct its pressure), 6 runs (99 to 102 atoms): 6,872 to 10,758 s each on 4 vCPUs (AMD EPYC).", "r²SCAN+rVV10 relaxation in VASP, 6 runs (99 to 102 atoms): 519 to 1,126 s each on 16 vCPUs (AMD EPYC, Intel Xeon).", "r²SCAN response to a field in VASP, 4 runs (99 to 102 atoms): 1,410 to 2,444 s each on 16 vCPUs (AMD EPYC, Intel Xeon).", "r²SCAN+rVV10 force constants in VASP, 4 runs (99 to 102 atoms): 1,139 to 3,195 s each on 16 vCPUs (AMD EPYC, Intel Xeon).", "r²SCAN+rVV10 elastic constants in VASP, 6 runs (99 to 102 atoms): 1,441 to 3,638 s each on 16 vCPUs (AMD EPYC, Intel Xeon).", "HSE06 levels in VASP, 4 runs (99 to 102 atoms): 204 to 320 s each on 16 vCPUs (AMD EPYC, Intel Xeon).", "r²SCAN optical spectrum in VASP, 4 runs (99 to 102 atoms): 504 to 1,107 s each on 16 vCPUs (AMD EPYC).", "r²SCAN response to a field in VASP (again, by damped steps, as the Born charges had missed their sum rule) (102 atoms): 3,718 s on 16 vCPUs (Intel Xeon)."]}